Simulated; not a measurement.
{"reaction": "Si(OMe)3(SMe) → Si(OMe)3 + SMe", "what": "Loss of SMe from (methanethiolato)trimethoxysilane as a radical, in the gas", "ligands": {"OMe": "methoxo", "SMe": "methanethiolato"}, "about": "Each species is calculated as one uncharged molecule in vacuum, in its lowest form found, whatever its form in a real solid, liquid or vapour. Molecules are chosen to fill series, and some have never been made.", "series": ["Loss of SMe from M(OMe)3(SMe) as a radical, in the gas", "Loss of X from Si(OMe)3X as a radical, in the gas", "Loss of SMe from Si(SMe)Z3 as a radical, in the gas"], "method": {"program": "The DFT code, in Gaussian basis sets, with all electrons and scalar relativity (X2C).", "structures": "Shapes, conformers and spins were searched with the learned potential OrbMol-v2. The lowest few of each spin were then relaxed in PBE0-D3(BJ), which also gave the harmonic vibrations. That used x2c-TZVPPall on C and H, and the energies' basis on other atoms.", "energies": "Single points on those structures, each with a search for lower electronic states, in x2c-TZVPPall (quadruple zeta from K on) with added diffuse functions, and with no counterpoise correction. Open shells are unrestricted, and so is a singlet where that lowers it. Each species has the spin that is lowest in ωB97M-V, which is the main method. ωB97M(2) is a double hybrid.", "CCSD(T)": "On restricted Hartree–Fock orbitals, in x2c-TZVPPall, plus MP2's change on going to x2c-QZVPPall with added diffuse functions. Hf to Hg instead have cc-pwCVTZ-PP and cc-pwCVQZ-PP, with core potentials. The valence is correlated, with any shells just under it, and the rest is frozen. It isn't extrapolated to a complete basis.", "thermal_terms": "An ideal gas at 1 bar, of rigid rotors with PBE0-D3(BJ)'s unscaled harmonic vibrations. The entropy of modes under about 100 cm⁻¹ is damped by Grimme's formula. Only one conformer counts, so entropies and free energies of floppy molecules are rough. All the methods share these terms, and the spin–orbit shift.", "charges_and_bond_orders": "Intrinsic charges and spin populations come from the DFT code's own form of intrinsic atomic orbitals, and bond orders are Wiberg–Mayer indices in similar orbitals.", "spin_orbit_coupling": "Only degenerate radicals' first-order lowering is counted, from their PBE0 orbitals, or for a free atom from the DFT code's built-in PBE atom."}, "check_against_measurements": "This reaction counts as unchecked, as the check had too few cases like it. On 36 measured main-group bond enthalpies (nearly all to H, halogens or alkyls, and none of them to Ga or In), ωB97M-V is off by a mean of 10 kJ/mol (3.1%), and passes the marks that were set beforehand.", "check_of_the_search": "Of 139 random reactions that were searched again, with 2.5 times the effort and other random starts, 0 of 263 species and 2 of 32 saddles came out over 4 kJ/mol lower. The largest fall in a barrier was 41 kJ/mol (13%). The reaction enthalpies moved by a mean of 0.1 kJ/mol (0.04%). That leaves out 1 whose repeat hadn't ended.", "products_less_reactants": {"enthalpy_at_298_K_kJ_per_mol": {"ωB97M-V": 396.3, "PBE0-D3(BJ)": 376.4, "r²SCAN-D4": 367.3, "ωB97M(2)": 392.8, "CCSD(T)": 389.2}, "agreement": "The 5 values agree on its sign. They span 29 kJ/mol, or 7% of ωB97M-V's.", "its_parts_kJ_per_mol": {"ωB97M-V electronic energy": 410.0, "spin–orbit shift": -2.2, "PBE0-D3(BJ) zero-point energy": -13.7, "heating to 298 K": 2.2}, "PBE0-D3(BJ)_entropy_at_298_K_J_per_mol_K": 171, "ωB97M-V_Gibbs_energy_at_1_bar_kJ_per_mol": {"298 K": 345, "500 K": 309, "700 K": 273}, "D3(BJ)_dispersion's_part_of_PBE0's_value_kJ_per_mol": 15.5}, "the_broken_bond_in_PBE0-D3(BJ)": {"ligand": "SMe", "distances_Å": {"Si–S": 2.113}, "bond_order": 0.92, "relaxed_force_constant_N_per_m": 256, "ligand's_intrinsic_charge_e": -0.23, "ligand's_Bader_charge_e": -0.7, "electronic_energy_to_part_the_unrelaxed_fragments_kJ_per_mol": 395, "their_relaxation_afterwards_kJ_per_mol": {"the rest": -4, "the ligand": -1}}, "ceilings_on_the_rate": {"method": "A rough ceiling, as no path was searched: the equilibrium constant, times the rate at which the two products would rejoin if every collision of hard spheres 5 Å across did so, and at most kT/h. A barrier to rejoining, a change of spin or the need to line up makes the real rate lower, perhaps by powers of ten. It's the forward rate alone, in the high-pressure limit, so a small molecule at a reactor's pressure can be far slower, and a surface far faster. The rates aren't checked against measurements, and an error of 10 kJ/mol changes one 8-fold at 300 °C. The methods share their entropies, whose error can be tenfold too, and isn't in the spread.", "200 °C": {"log10_of_the_rate_per_s": {"ωB97M-V": -24.8, "PBE0-D3(BJ)": -22.6, "r²SCAN-D4": -21.6, "ωB97M(2)": -24.5, "CCSD(T)": -24.1}, "spread_across_methods_in_powers_of_ten": 3.2, "in_ωB97M-V": {"set_by": "the products' parting", "ΔH_kJ_per_mol": 395, "log10_of_the_prefactor_of_exp(−ΔH/RT)_per_s": 18.8}}, "300 °C": {"log10_of_the_rate_per_s": {"ωB97M-V": -17.2, "PBE0-D3(BJ)": -15.4, "r²SCAN-D4": -14.6, "ωB97M(2)": -16.9, "CCSD(T)": -16.6}, "spread_across_methods_in_powers_of_ten": 2.6, "in_ωB97M-V": {"set_by": "the products' parting", "ΔH_kJ_per_mol": 395, "log10_of_the_prefactor_of_exp(−ΔH/RT)_per_s": 18.7}}, "400 °C": {"log10_of_the_rate_per_s": {"ωB97M-V": -11.9, "PBE0-D3(BJ)": -10.3, "r²SCAN-D4": -9.6, "ωB97M(2)": -11.6, "CCSD(T)": -11.3}, "spread_across_methods_in_powers_of_ten": 2.2, "in_ωB97M-V": {"set_by": "the products' parting", "ΔH_kJ_per_mol": 393, "log10_of_the_prefactor_of_exp(−ΔH/RT)_per_s": 18.7}}}, "species": [{"species": "Si(OMe)3(SMe)", "name": "(methanethiolato)trimethoxysilane", "formula": "C4H12O3SSi", "spin": "singlet", "starts_relaxed": {"by the learned potential": 32, "by DFT, until clearly higher": 3}, "in_PBE0-D3(BJ)": {"bonds_to_the_centre": [{"ligand": "OMe", "count": 3, "distances_Å": {"Si–O": 1.629}, "bond_order": 0.76, "relaxed_force_constant_N_per_m": 481, "ligand's_intrinsic_charge_e": -0.45}, {"ligand": "SMe", "count": 1, "distances_Å": {"Si–S": 2.113}, "bond_order": 0.92, "relaxed_force_constant_N_per_m": 256, "ligand's_intrinsic_charge_e": -0.23}], "angles_degrees": {"O–Si–O": [107, 114], "O–Si–S": [108, 114]}, "centre's_charge_e": {"intrinsic": 1.59, "Bader": 3.15}, "dipole_moment_D": 0.83, "highest_filled_level_eV": -6.9, "orbital_gap_eV": 6.73, "zero_point_energy_kJ_per_mol": 442.7, "entropy_at_298_K_J_per_mol_K": 500, "strongest_harmonic_infrared_bands_[cm⁻¹,km/mol]": [[737, 169], [852, 104], [1144, 606], [1215, 271], [3030, 176]], "atoms_Å": "Si 0.000 0.000 0.000; C -0.920 -1.228 2.213; O -0.094 -1.226 1.069; H -0.849 -2.211 2.679; H -0.598 -0.473 2.935; H -1.964 -1.037 1.951; C -1.972 -0.457 -1.762; O -1.407 0.340 -0.741; H -1.285 -0.563 -2.605; H -2.228 -1.454 -1.390; H -2.884 0.032 -2.103; C 2.363 -0.879 -0.905; O 1.040 -0.459 -1.164; H 2.908 -0.131 -0.322; H 2.867 -1.017 -1.862; H 2.372 -1.826 -0.359; C 0.417 2.961 -0.260; S 0.607 1.724 1.060; H -0.616 3.002 -0.596; H 1.073 2.736 -1.099; H 0.700 3.921 0.167"}}, {"species": "Si(OMe)3", "name": "trimethoxosilicon", "formula": "C3H9O3Si", "spin": "doublet", "⟨S²⟩_in_ωB97M-V": 0.751, "starts_relaxed": {"by the learned potential": 32, "by DFT, until clearly higher": 2}, "in_PBE0-D3(BJ)": {"bonds_to_the_centre": [{"ligand": "OMe", "count": 3, "distances_Å": {"Si–O": 1.635}, "bond_order": 0.82, "relaxed_force_constant_N_per_m": 456, "ligand's_intrinsic_charge_e": -0.45}], "angles_degrees": {"O–Si–O": [108]}, "centre's_charge_e": {"intrinsic": 1.34, "Bader": 2.45}, "centre's_intrinsic_spin_population": 0.73, "dipole_moment_D": 0.55, "highest_filled_level_eV": -5.62, "orbital_gap_eV": 3.81, "zero_point_energy_kJ_per_mol": 335.6, "entropy_at_298_K_J_per_mol_K": 427, "strongest_harmonic_infrared_bands_[cm⁻¹,km/mol]": [[823, 181], [1141, 726], [1209, 246], [3029, 204], [3098, 80]], "atoms_Å": "Si 0.000 0.000 0.000; C 1.445 -1.307 1.879; O 1.193 -0.985 0.527; H 1.682 -0.411 2.458; H 2.299 -1.983 1.908; H 0.588 -1.808 2.337; C 0.248 -0.805 -2.572; O 0.193 0.224 -1.608; H 0.373 -0.341 -3.551; H 1.093 -1.473 -2.386; H -0.674 -1.394 -2.581; C -0.594 2.602 0.453; O 0.165 1.447 0.743; H -0.453 2.915 -0.584; H -1.661 2.433 0.629; H -0.255 3.400 1.113"}}, {"species": "SMe", "name": "methanethiyl radical", "formula": "CH3S", "smiles": "C[S]", "spin": "doublet", "⟨S²⟩_in_ωB97M-V": 0.753}], "run_times": ["search over shapes, conformers and spins, with the learned potential OrbMol-v2, 3 runs (5 to 21 atoms): 11 to 74 s each on 4 vCPUs (AMD EPYC, Intel Xeon).", "PBE0-D3(BJ) relaxations and vibrations, in the DFT code, 2 runs (16 to 21 atoms): 60 to 147 s each on 8 vCPUs (AMD EPYC).", "single points in four functionals, with PBE0's charges and bond orders, in the DFT code, 2 runs (16 to 21 atoms): 38 to 125 s each on 8 vCPUs (AMD EPYC).", "PBE0-D3(BJ) relaxations and vibrations, in the DFT code (5 atoms): 32 s on 4 vCPUs (AMD EPYC).", "single points in four functionals, with PBE0's charges and bond orders, in the DFT code (5 atoms): 24 s on 4 vCPUs (AMD EPYC).", "CCSD(T) in a triple-zeta basis, and MP2 in a quadruple-zeta one, in the DFT code (21 atoms): 414 s on 32 vCPUs (Intel Xeon).", "CCSD(T) in a triple-zeta basis, and MP2 in a quadruple-zeta one, in the DFT code (16 atoms): 532 s on 16 vCPUs (AMD EPYC).", "CCSD(T) in a triple-zeta basis, and MP2 in a quadruple-zeta one, in the DFT code (5 atoms): 15 s on 4 vCPUs (AMD EPYC).", "PBE0-D3(BJ) single points of the two unrelaxed fragments, in the DFT code (16 atoms): 11 s on 4 vCPUs (AMD EPYC)."]}